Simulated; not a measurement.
{"formula": "Rb4CdV5O15Cl", "space_group": "P4", "property": "relaxed structure and formation energy", "method": {"name": "r²SCAN", "program": "dft", "known_error": "On oxides and halides in our tests, it missed measured formation enthalpies by 0.07 eV per atom and volumes by 1% on average. Its competing phases and elements may have used any of our builds. Put on one zero, their energies agreed within 0.13 meV per atom in nine of ten, but about one magnetic run in fifty ended in another state."}, "notes": ["A learned potential took the relaxation's first steps, and DFT finished it. No distortion of lower symmetry was looked for, except any that an order of spins or orbitals brings, so the crystal may be unstable against one.", "The hull is built from a list of measured and predicted phases of these elements, in the same method. Most of those were relaxed by a learned potential and then loosely by DFT, which in a few left the potential's cell as it was.", "In our tests the cohesive energies of 22 transition metals missed by 0.4 eV per atom on average, and a compound carries its elements' errors in proportion.", "A label such as V1 counts that element's sites, in the structure's order.", "Our list of phases has no other structure of this formula, so none was compared.", "In our tests on thirteen oxides of pentavalent V, the gap in r²SCAN was from 13% narrower than the measured one to 30% wider, and more often wider."], "structure": {"cell": {"a": 9.14, "c": 5.579}, "sites": [["Rb", "4d", 0.164, 0.325, 0], ["Cd", "1a", 0, 0, 0.5659], ["V", "1b", 0.5, 0.5, 0.5464], ["V", "4d", 0.1426, 0.6175, 0.5212], ["O", "1b", 0.5, 0.5, 0.2626], ["O", "2c", 0, 0.5, 0.6338], ["O", "4d", 0.1135, 0.7865, 0.624], ["O", "4d", 0.1415, 0.6155, 0.2285], ["O", "4d", 0.3097, 0.5529, 0.6354], ["Cl", "1a", 0, 0, 0.1016]], "relaxed_in": "r²SCAN", "before_relaxation": {"source": "a measured one from the Crystallography Open Database", "space_group": "P4", "cell": {"a": 9.142, "c": 5.525}, "sites": [["Rb", "4d", 0.1654, 0.3252, 0], ["Cd", "1a", 0, 0, 0.5612], ["V", "1b", 0.5, 0.5, 0.5534], ["V", "4d", 0.1427, 0.6173, 0.5225], ["O", "1b", 0.5, 0.5, 0.2655], ["O", "2c", 0, 0.5, 0.6358], ["O", "4d", 0.1119, 0.7861, 0.6196], ["O", "4d", 0.1416, 0.6148, 0.229], ["O", "4d", 0.3104, 0.5576, 0.6427], ["Cl", "1a", 0, 0, 0.0978]]}}, "values": {"formation_energy_eV_per_atom": -2.453, "energy_above_hull_meV_per_atom": 0, "cohesive_energy_eV_per_atom": 5.2, "band_gap_eV": 2.41, "gap_is_direct": false, "least_direct_gap_eV": 2.47, "density_g_per_cm3": 3.51, "volume_Å3_per_atom": 17.92, "magnetic_order": "none", "dimensions_of_bonding": 3, "is_polar": true, "nearest_neighbours_Å": {"V–O": 1.58, "Cd–O": 2.23, "Cd–Cl": 2.59, "Rb–O": 2.89}, "neighbours": {"Rb": "9 O at 2.89 to 3.76 Å, 1 Cl at 3.37 Å and 2 V at 3.73 and 3.78 Å [1 more O at 4.01 Å]", "Cd": "4 O at 2.23 Å and 2 Cl at 2.59 and 2.99 Å [CdO₄Cl₂ octahedron, uneven bonds, angles 82 to 98°]", "V1": "5 O (1 at 1.58 and 4 at 1.87 Å) [VO₅ square pyramid]", "V2": "4 O at 1.63 to 1.80 Å [VO₄ tetrahedron, uneven bonds]", "O1": "1 V at 1.58 Å and 4 Rb at 3.76 Å", "O2 and O5": "2 V at 1.76 to 1.87 Å (139 to 143° apart) and 2 Rb at 3.00 to 3.29 Å", "O3": "1 V at 1.67 Å, 1 Cd at 2.23 Å (V–O–Cd 146°) and 2 Rb at 2.89 and 3.45 Å", "O4": "1 V at 1.63 Å and 3 Rb (1 at 2.92, 1 at 2.95 and 1 at 3.12 Å)", "Cl": "2 Cd at 2.59 and 2.99 Å (180° apart) and 4 Rb at 3.37 Å"}, "shortest_distances_of_other_pairs_Å": {"V–V": 3.38, "Cd–V": 3.74}, "lowest_mixture_of_other_formulas": [{"formula": "RbVO3", "space_group": "Pbcm", "share_of_atoms": 0.401, "formation_energy_eV_per_atom": -2.543, "structure_is_from": "the Materials Project"}, {"formula": "Rb3V5O14", "space_group": "P31m", "share_of_atoms": 0.353, "formation_energy_eV_per_atom": -2.55, "structure_is_from": "the Materials Project"}, {"formula": "Cd2V2O7", "space_group": "C2/m", "share_of_atoms": 0.176, "formation_energy_eV_per_atom": -2.172, "structure_is_from": "the Materials Project"}, {"formula": "Rb4CdCl6", "space_group": "R-3c", "share_of_atoms": 0.07, "formation_energy_eV_per_atom": -2.036, "structure_is_from": "the Materials Project"}], "energy_above_that_mixture_meV_per_atom": -9}, "measured": ["Measured at an unlisted temperature: a = 9.142 Å and c = 5.525 Å (Zeitschrift für Naturforschung B 52, 453, 1997; COD 2002827). The relaxed volume is 0.9% larger. In the measured cell, the relaxed fractional coordinates put every atom within 0.06 Å of its measured place.", "Measured: volume 17.76 Å³/atom (diffraction)."], "notes_on_the_results": {"notes": ["Through its 4 O and 2 Cl, Cd shares corners with 2 Cd (Cd–Cl–Cd 180°) and 4 V. Through its 5 O, V1 shares corners with 4 V (V–O–V 143°). Through its 4 O, V2 shares corners with 1 Cd and 2 V (V–O–V 139 to 143°). That count leaves out Rb.", "The formation energy is relative to bcc Rb, hcp Cd, bcc V, O₂ molecules and Cl₂ molecules.", "The relaxed crystal is itself among the listed phases, one from the Materials Project, and the Materials Project or the COD lists a sample in its space group.", "No moments survive from a start with parallel spins.", "The band gap is indirect, from M to Z. The least direct gap lies at Z."]}, "run_times": {"relaxation_and_ground_state": ["The learned potential PET-OMat, first guess at the structure, which DFT may not use (26 atoms): 9 s on 4 vCPUs (AMD EPYC).", "r²SCAN single point (26 atoms, 24 k-points, spin-polarised): 33 s on 4 vCPUs (AMD EPYC).", "r²SCAN single point (26 atoms, 80 k-points): 15 s on 16 vCPUs (AMD EPYC).", "r²SCAN relaxation (26 atoms, 24 k-points, 8 steps): 20 s on 16 vCPUs (AMD EPYC).", "r²SCAN single point with band energies, 2 runs (26 atoms, 24 k-points): 14 s (bands at 22 k-points) and 17 s (bands at 27 k-points) on 16 vCPUs (AMD EPYC).", "Together these used 20 vCPU-minutes."]}}